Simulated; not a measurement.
{"formula": "Sr3Y2O6", "space_group": "I4/mmm", "property": "effective masses", "method": {"name": "r²SCAN without spin–orbit coupling or phonons, as the bare bands' conductivity masses, averaged over each edge's carriers at 300 K", "program": "The DFT code and BoltzTraP2 26.3.1", "known_error": "In our tests against HSE06 with spin–orbit coupling, r²SCAN's mean masses were 8% off for the electrons of 12 semiconductors and 13% off for the holes of nine, which were mostly too light."}, "notes": ["A carrier's mass is the harmonic mean over directions.", "The distance to the next band is the least at one k-point, among the states within 0.1 eV of the edge.", "Values are capped at 50 mₑ. A heavier mass is only rough, and the interpolation's noise can make it far too light.", "Coordinates of k are in the reciprocal axes of the conventional cell.", "The remaining notes are on the crystal's structure and ground state.", "The gap in r²SCAN is typically 20 to 30% too narrow, by our tests."], "structure": {"cell": {"a": 4.294, "c": 20.371}, "sites": [["Sr", "2a", 0, 0, 0], ["Sr", "4e", 0, 0, 0.1824], ["Y", "4e", 0, 0, 0.4001], ["O", "4e", 0, 0, 0.2966], ["O", "8g", 0, 0.5, 0.0794]], "relaxed_in": "r²SCAN", "starting_structure": "a calculated one from the Open Quantum Materials Database"}, "values": {"electron_mass_mₑ": 0.42, "electron_masses_by_direction_mₑ": {"in the ab plane": 0.41, "along c": 0.46}, "electron_density_of_states_mass_mₑ": 0.42, "effective_density_of_conduction_states_at_300_K_per_cm3": 6.8e+18, "conduction_bottom_at": "Γ", "distance_to_the_next_conduction_band_eV": 1.17, "hole_mass_mₑ": 1.5, "hole_masses_by_direction_mₑ": {"in the ab plane": 0.99, "along c": "over 50"}, "hole_density_of_states_mass_mₑ": 2.6, "effective_density_of_valence_states_at_300_K_per_cm3": 1e+20, "valence_top_at": "zone-boundary point k = (0.5, 0.5, 0)", "distance_to_the_next_valence_band_eV": 0.15}, "ground_state": {"method": "r²SCAN", "program": "dft", "energy_above_hull_meV_per_atom": 179, "magnetic_order": "none"}, "notes_on_the_results": {"notes": ["Holes, whose edge lies at the zone-boundary point k = (0.5, 0.5, 0): 0.99 mₑ in the ab plane and over 4300 along c, with a harmonic mean of 1.49. Their density-of-states mass, with all bands and valleys, is 2.57 mₑ. At the edge's own wavevector, the next band lies 0.20 eV lower. Among the states within 0.1 eV of the edge, that vertical distance falls to about 0.15 eV."]}, "run_times": {"this_property": ["r²SCAN single point with band energies, 4 runs (11 atoms, 64 k-points): from 5 s (bands at 1 k-point) to 17 s (bands at 106 k-points) on 4 vCPUs (AMD EPYC), summing to 40 s.", "r²SCAN single point with band energies, 3 runs (11 atoms, 64 k-points): from 10 s (bands at 119 k-points) to 19 s (bands at 320 k-points) on 16 vCPUs (AMD EPYC), summing to 43 s.", "BoltzTraP2, band interpolation and Boltzmann transport (11 atoms, 5 bands, 241 irreducible k-points): 12 s on 4 vCPUs (Intel Xeon).", "Together these used 15 vCPU-minutes."]}}